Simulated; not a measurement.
{"formula": "KMgAsO4·6H2O", "space_group": "Pmn2_1", "property": "relaxed structure and formation energy", "method": {"name": "r²SCAN+rVV10", "program": "dft", "known_error": "On layered crystals in our tests, it missed measured formation enthalpies by 0.08 eV per atom and volumes by 1.9% on average. Its competing phases and elements may have used one too. Put on one zero, their energies agreed within 0.13 meV per atom in nine of ten, but about one magnetic run in fifty ended in another state."}, "notes": ["The hull is built from a list of measured and predicted phases of these elements, in the same method. Most of those were relaxed by a learned potential and then loosely by DFT, which in a few left the potential's cell as it was.", "The formation energy leaves out zero-point energy, which matters with so much hydrogen.", "A label such as H1 counts that element's sites, in the structure's order.", "Our list of phases has no other structure of this formula, so none was compared.", "The gap in r²SCAN+rVV10 is typically 20 to 30% too narrow, by our tests."], "structure": {"cell": {"a": 7.19, "b": 6.21, "c": 10.773}, "sites": [["K", "2a", 0, 0.0976, -0.0052], ["Mg", "2a", 0, 0.1382, 0.3254], ["H", "4b", 0.1016, 0.7937, 0.4681], ["H", "4b", 0.1113, 0.4905, 0.1968], ["H", "4b", 0.1812, 0.8937, 0.6961], ["H", "4b", 0.1846, 0.6647, 0.9147], ["H", "4b", 0.1899, 0.2905, 0.5293], ["H", "4b", 0.2446, 0.865, 0.2054], ["As", "2a", 0, 0.501, 0.7235], ["O", "2a", 0, 0.3975, 0.2067], ["O", "2a", 0, 0.505, 0.8803], ["O", "2a", 0, 0.7542, 0.6654], ["O", "2a", 0, 0.8305, 0.4134], ["O", "4b", 0.1928, 0.3741, 0.6712], ["O", "4b", 0.2042, 0.0182, 0.2107], ["O", "4b", 0.2138, 0.2377, 0.4431]], "relaxed_in": "r²SCAN+rVV10", "before_relaxation": {"source": "a calculated one from the Materials Project", "space_group": "Pmn2_1", "cell": {"a": 7.223, "b": 6.242, "c": 11.249}, "sites": [["K", "2a", 0, 0.1153, 0], ["Mg", "2a", 0, 0.1288, 0.3274], ["H", "4b", 0.1013, 0.7925, 0.4707], ["H", "4b", 0.1121, 0.4889, 0.2026], ["H", "4b", 0.178, 0.9032, 0.6986], ["H", "4b", 0.182, 0.6724, 0.9095], ["H", "4b", 0.196, 0.2943, 0.5247], ["H", "4b", 0.2474, 0.8534, 0.2054], ["As", "2a", 0, 0.5069, 0.714], ["O", "2a", 0, 0.3961, 0.2154], ["O", "2a", 0, 0.5085, 0.867], ["O", "2a", 0, 0.7646, 0.6583], ["O", "2a", 0, 0.8232, 0.4161], ["O", "4b", 0.1961, 0.3802, 0.6616], ["O", "4b", 0.2087, 0.0078, 0.2179], ["O", "4b", 0.2194, 0.231, 0.4431]]}}, "values": {"formation_energy_eV_per_atom": -1.37, "energy_above_hull_meV_per_atom": 22, "cohesive_energy_eV_per_atom": 3.86, "band_gap_eV": 4.68, "gap_is_direct": false, "least_direct_gap_eV": 4.73, "density_g_per_cm3": 2.14, "volume_Å3_per_atom": 9.62, "magnetic_order": "none", "dimensions_of_bonding": 2, "is_polar": true, "nearest_neighbours_Å": {"H–O": 0.97, "As–O": 1.69, "Mg–O": 2.06, "K–O": 2.8}, "neighbours": {"K": "6 O at 2.80 to 2.98 Å", "Mg": "6 O (3 at 2.06, 2 at 2.09 and 1 at 2.13 Å) [MgO₆ octahedron, angles 85 to 98°]", "H1": "1 O at 0.97 Å, facing 1 O at 2.26 Å (O–H···O 111°)", "H2, H3, H4, H5 and H6": "1 O at 0.99 to 1.00 Å, facing 1 O at 1.59 to 1.70 Å (O–H···O 169 to 177°)", "As": "4 O at 1.69 Å [AsO₄ tetrahedron]", "O1, O6 and O7": "2 H at 0.99 to 1.00 Å (102 to 107° apart), 1 Mg at 2.06 to 2.09 Å and 1 K at 2.80 to 2.98 Å", "O2": "1 As at 1.69 Å and 1 K at 2.81 Å", "O3 and O5": "2 H at 1.59 to 1.61 Å (bonded to other atoms) and 1 As at 1.69 Å", "O4": "2 H at 0.97 Å (98° apart) and 1 Mg at 2.13 Å"}, "shortest_distances_of_other_pairs_Å": {"K–Mg": 3.57}, "lowest_mixture_of_other_formulas": [{"formula": "Mg3(AsO4)2·8H2O", "space_group": "C2/m", "share_of_atoms": 0.493, "formation_energy_eV_per_atom": -1.518, "structure_is_by_analogy": true}, {"formula": "K3AsO4·7H2O", "space_group": "P2_1", "share_of_atoms": 0.387, "formation_energy_eV_per_atom": -1.333, "structure_is_by_analogy": true}, {"formula": "H2O", "space_group": "R-3", "share_of_atoms": 0.12, "formation_energy_eV_per_atom": -1.067, "structure_is_from": "the Materials Project"}], "energy_above_that_mixture_meV_per_atom": 22}, "notes_on_the_results": {"notes": ["DFT reaches this structure both by itself and after a learned potential has taken the relaxation's first steps. No distortion of lower symmetry was looked for, except any that an order of spins or orbitals brings, so the crystal may be unstable against one.", "The strongest bonds, judged by their lengths, form layers, and the shortest contact between those is H–O at 1.60 Å. Between atoms other than H it is O–O at 2.60 Å.", "The formation energy is relative to bcc K, hcp Mg, H₂ molecules, grey As and O₂ molecules.", "The relaxed crystal is itself among the listed phases, one from the Materials Project, and the Materials Project or the COD lists a sample in its space group.", "No moments survive from a start with parallel spins.", "The band gap is indirect, from a point near k = (0.38, 0.5, 0.06) to Γ. The least direct gap lies at Γ. Here k is in the reciprocal axes of the conventional cell."]}, "run_times": {"relaxation_and_ground_state": ["The learned potential PET-MAD, first guess at the structure, which DFT may not use (50 atoms): 24 s on 4 vCPUs (AMD EPYC).", "r²SCAN+rVV10 single point, 2 runs (50 atoms, spin-polarised): 16 s (24 k-points) and 18 s (16 k-points) on 16 vCPUs (AMD EPYC).", "r²SCAN+rVV10 relaxation, 4 runs (50 atoms): from 17 s (18 k-points, 5 steps) to 25 s (90 k-points, 2 steps) on 16 vCPUs (AMD EPYC), summing to 84 s.", "r²SCAN+rVV10 single point with band energies, 2 runs (50 atoms, 24 k-points): 16 s (bands at 14 k-points) and 32 s (bands at 58 k-points) on 16 vCPUs (AMD EPYC).", "Together these used 46 vCPU-minutes."]}}